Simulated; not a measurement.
{"formula": "KCu2MoBr8", "space_group": "P-1", "property": "magnetic ordering temperature, exchange couplings and magnons", "method": {"name": "r²SCAN+U+rVV10 (U = 2.7 eV on Mo) fit to collinear orders' energies, with a classical Monte Carlo", "program": "The DFT code and UppASD 6.0.2", "known_error": "Our tests had too few crystals with such spins to give its error."}, "notes": ["These values belong to the calculated collinear order, which may well not be the real one, and another order would have others.", "The couplings are from the energies of collinear orders, with the relaxed crystal held. 26 runs were made, in cells of up to 24 atoms. The k-meshes have 32 to 60 points.", "This fit gave KCuF₃ five times its measured temperature, so with spins on Cu its temperatures may be far too high.", "The model leaves out anisotropy, which can hold a collinear order against a small gain.", "The Curie–Weiss temperature is much rougher than an ordering temperature, and can have the wrong sign where couplings compete.", "A coupling's neighbours are the number of such pairs that an atom of its first site has, on average.", "With a U the couplings and magnons may still be too strong. Classical spins order too low, which can hide that in the temperature.", "The remaining notes are on the crystal's structure and ground state.", "r²SCAN binds monovalent Cu in halides too weakly against divalent Cu and the metal, by 0.3 to 0.5 eV for each Cu atom in our tests against measurement. So it makes the real CuCl, CuBr and CuI unstable, and halides with less Cu too stable.", "r²SCAN+U+rVV10 can choose the wrong magnetic order, or give one to a crystal that really has none."], "caution": "Some of these results are doubtful; see the notes after them.", "values": {"neel_temperature_K": null, "mean_field_temperature_K": null, "curie_weiss_temperature_K": -27, "model_keeps_the_order": false, "magnon_bandwidth_meV": null, "mean_spins_with_what_they_induce_μB": {"Cu": 1.0, "Mo": 3.0}, "chief_couplings": [{"pair": "Cu–Mo", "distance_Å": 3.46, "neighbours": 1, "spins": "opposed", "J_meV": -2.72}, {"pair": "Cu–Mo", "distance_Å": 4.8, "neighbours": 1, "spins": "parallel", "J_meV": 0.64}, {"pair": "Cu–Mo", "distance_Å": 6.67, "neighbours": 1, "spins": "parallel", "J_meV": -0.99}, {"pair": "Cu–Mo", "distance_Å": 7.05, "neighbours": 1, "spins": "opposed", "J_meV": -0.83}, {"pair": "Cu–Mo", "distance_Å": 7.3, "neighbours": 1, "spins": "opposed", "J_meV": -0.84}, {"pair": "Cu–Cu", "distance_Å": 3.61, "neighbours": 1, "spins": "opposed", "J_meV": -4.6}, {"pair": "Cu–Cu", "distance_Å": 6.65, "neighbours": 1, "spins": "opposed", "J_meV": -2.99}, {"pair": "Cu–Cu", "distance_Å": 6.77, "neighbours": 2, "spins": "parallel", "J_meV": -0.99}, {"pair": "Cu–Cu", "distance_Å": 6.93, "neighbours": 1, "spins": "parallel", "J_meV": -4.06}, {"pair": "Mo–Mo", "distance_Å": 6.34, "neighbours": 2, "spins": "opposed", "J_meV": -0.75}, {"pair": "Mo–Mo", "distance_Å": 6.77, "neighbours": 2, "spins": "parallel", "J_meV": 1.25}]}, "structure": {"cell": {"a": 6.344, "b": 6.775, "c": 8.92, "alpha": 70.23, "beta": 79.91, "gamma": 83.48}, "sites": [["K", "1a", 0, 0, 0], ["Cu", "2i", 0.5645, 0.505, 0.7936], ["Mo", "1g", 0, 0.5, 0.5], ["Br", "2i", 0.1411, 0.4935, 0.7627], ["Br", "2i", 0.2763, 0.7701, 0.3178], ["Br", "2i", 0.2997, 0.2216, 0.4522], ["Br", "2i", 0.4859, 0.7594, 0.938]], "relaxed_in": "r²SCAN+U+rVV10 (U = 2.7 eV on Mo)", "starting_structure": "a calculated one from the Alexandria database"}, "ground_state": {"method": "r²SCAN+U+rVV10", "program": "dft", "energy_above_hull_meV_per_atom": 43, "magnetic_order": "antiferromagnetic"}, "notes_on_the_results": {"notes": ["They are fitted to E = −Σ J e·e over pairs of unit vectors, so a positive J favours parallel spins. There are 16 couplings, out to 7.3 Å, which take in those of longer bonds. Of the couplings, 5 are too small to tell from none, and taken as none. The fit misses the energies by 0.31 meV per spin, where those energies span 12 meV per spin. So large a misfit could hide weak couplings that matter, so the results are rough.", "All of one atom's couplings add up to: Cu +5.59, Mo +12.1 meV. In such a sum each counts as positive where it favours this order. In the model, parallel spins lie 11 meV per spin above this order, with the structure held.", "Cooled in UppASD, the model ends in a spiral or canted state, 1.5 meV per spin below this order. That gain is 27.6% of the cooled state's energy. In that state the Cu–Mo pairs at 3.46 Å that are opposed in this order have a mean cosine of −0.23, and the Cu–Cu pairs at 6.93 Å that are parallel in this order have a mean cosine of −0.89.", "In a classical Monte Carlo (UppASD) the cooled state orders at 22 K, against 43 K in mean field. Since that state isn't the collinear order that was calculated, neither of its temperatures is given as a value.", "With the same couplings, quantum spins that all had one S would have mean-field and Curie–Weiss temperatures (S + 1)/S times as large as these classical ones. But the model's moments differ in size, and if the real spins do too, no such factor holds.", "The remaining notes are on the crystal's structure and ground state.", "The crystal's relaxation moved far from the starting structure.", "The gap in r²SCAN+U+rVV10 may be too narrow, but a U on Mo or W can also open a gap in a crystal that is really a metal."]}, "run_times": {"this_property": ["r²SCAN+U+rVV10 single point, 26 runs (spin-polarised): from 14 s (12 atoms, 60 k-points) to 87 s (24 atoms, 36 k-points) on 16 vCPUs, summing to 14 min.", "UppASD, classical Heisenberg Monte Carlo temperature scan with the model's ground state (6 spins and 34 couplings per cell, supercells of some thousands of spins): 40 s on 16 vCPUs (AMD EPYC).", "Together these used 3.9 vCPU-hours."]}}